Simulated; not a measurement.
{"series": "dissociative adsorption, as the site's atoms change (reaction: BH₃(g) → BH₂* + H*; crystal: Si; face: (110); cover of the other sites: H; site: two bonded surface atoms)", "what_changes": "the site's atoms", "about": "These values are gathered from the members' own records, and the series may have further members that aren't given here. A pair of members is compared in the methods that have both. The methods disagree on it if two put it in opposite orders, each by more than any stated margin, and it's otherwise too close to tell if one is within that margin. Signs are counted likewise. A percentage is null where the mean size is within the margin. Agreement between methods doesn't show that they're right.", "quantities": [{"quantity": "the barrier from the lowest earlier minimum on the surface to the saddle, in eV", "methods_and_checks": ["Plane-wave PAW DFT on slabs in the DFT code, with no zero-point terms. A learned potential proposed the structures, r²SCAN+rVV10 converged them, and any other method is a single point on those. This sort of step missed our check against measurements. Against 3 measured activation energies of hydrides' and HCl's sticking on Si(001) and Ge(001), with zero-point terms added and the lowest of our mechanisms for each, r²SCAN+rVV10 was off by 0.33 eV on average (98% of their mean size), and too low in each. On the same structures the error was 0.26 eV (77%) in HSE06-D3(BJ), 0.21 eV (62%) in rev-vdW-DF2, 0.19 eV (57%) in RPBE. An apparent activation energy of sticking is only a rough measure of the saddle's energy from the gas. RPBE has no dispersion term, so can put a state that dispersion binds, as it does a large adsorbed molecule, far too high. The methods' agreement is therefore also counted without it. A value “on a cluster” is a hybrid's on the slab, corrected to the named method on a cluster that is cut from it, and so isn't independent of that hybrid's."], "members": [{"member": "at two bonded surface atoms (bare Ge and bare Ge)", "r²SCAN+rVV10": 0.08, "CCSD(T) on a cluster": 0.0, "HSE06-D3(BJ)": 0.07, "rev-vdW-DF2": 0.13, "RPBE": 0.15, "ωB97M-V on a cluster": 0.01}, {"member": "at two bonded surface atoms (bare Si and bare Ge)", "r²SCAN+rVV10": 0.07, "CCSD(T) on a cluster": 0.01, "HSE06-D3(BJ)": 0.06, "rev-vdW-DF2": 0.09, "RPBE": 0.1, "ωB97M-V on a cluster": 0.01}, {"member": "at two bonded surface atoms (bare Si and bare Si)", "note": "Its own record lists a doubt. Its path starts with one bond already parted, for which no saddle was located.", "r²SCAN+rVV10": 0.03, "CCSD(T) on a cluster": -0.01, "HSE06-D3(BJ)": 0.02, "rev-vdW-DF2": 0.03, "RPBE": 0.03, "ωB97M-V on a cluster": -0.01}], "agreement": {"margin": 0.03, "all methods but CCSD(T) on a cluster and RPBE and ωB97M-V on a cluster": {"on_each_member's_sign": {"agree": 2, "disagree": 0, "too_close_to_tell": 1}, "on_each_pair's_order": {"agree": 2, "disagree": 0, "too_close_to_tell": 1}}, "all methods": {"on_each_member's_sign": {"agree": 0, "disagree": 0, "too_close_to_tell": 3}, "on_each_pair's_order": {"agree": 0, "disagree": 0, "too_close_to_tell": 3}}, "HSE06-D3(BJ) against r²SCAN+rVV10": {"on_each_member's_sign": {"agree": 2, "disagree": 0, "too_close_to_tell": 1}, "on_each_pair's_order": {"agree": 2, "disagree": 0, "too_close_to_tell": 1}, "mean_difference": -0.01, "mean_absolute_difference_as_percent_of_the_mean_size": 16.7, "mean_absolute_difference_in_changes_between_members_as_percent_of_their_mean_size": 0.0}, "rev-vdW-DF2 against r²SCAN+rVV10": {"on_each_member's_sign": {"agree": 2, "disagree": 0, "too_close_to_tell": 1}, "on_each_pair's_order": {"agree": 2, "disagree": 0, "too_close_to_tell": 1}, "mean_difference": 0.0233, "mean_absolute_difference_as_percent_of_the_mean_size": 38.9, "mean_absolute_difference_in_changes_between_members_as_percent_of_their_mean_size": 100.0}, "CCSD(T) on a cluster against r²SCAN+rVV10": {"on_each_member's_sign": {"agree": 0, "disagree": 0, "too_close_to_tell": 3}, "on_each_pair's_order": {"agree": 0, "disagree": 0, "too_close_to_tell": 3}, "mean_difference": -0.06, "mean_absolute_difference_as_percent_of_the_mean_size": 100.0, "mean_absolute_difference_in_changes_between_members_as_percent_of_their_mean_size": 80.0}, "RPBE against r²SCAN+rVV10": {"on_each_member's_sign": {"agree": 2, "disagree": 0, "too_close_to_tell": 1}, "on_each_pair's_order": {"agree": 2, "disagree": 0, "too_close_to_tell": 1}, "mean_difference": 0.0333, "mean_absolute_difference_as_percent_of_the_mean_size": 55.6, "mean_absolute_difference_in_changes_between_members_as_percent_of_their_mean_size": 140.0}, "ωB97M-V on a cluster against r²SCAN+rVV10": {"on_each_member's_sign": {"agree": 0, "disagree": 0, "too_close_to_tell": 3}, "on_each_pair's_order": {"agree": 0, "disagree": 0, "too_close_to_tell": 3}, "mean_difference": -0.0567, "mean_absolute_difference_as_percent_of_the_mean_size": 94.4, "mean_absolute_difference_in_changes_between_members_as_percent_of_their_mean_size": 60.0}}}, {"quantity": "the largest rise on the whole way from the reactants to the products, any desorption included, in eV", "methods_and_checks": ["Plane-wave PAW DFT on slabs in the DFT code, with no zero-point terms. A learned potential proposed the structures, r²SCAN+rVV10 converged them, and any other method is a single point on those. This sort of step missed our check against measurements. Against 3 measured activation energies of hydrides' and HCl's sticking on Si(001) and Ge(001), with zero-point terms added and the lowest of our mechanisms for each, r²SCAN+rVV10 was off by 0.33 eV on average (98% of their mean size), and too low in each. On the same structures the error was 0.26 eV (77%) in HSE06-D3(BJ), 0.21 eV (62%) in rev-vdW-DF2, 0.19 eV (57%) in RPBE. An apparent activation energy of sticking is only a rough measure of the saddle's energy from the gas. RPBE has no dispersion term, so can put a state that dispersion binds, as it does a large adsorbed molecule, far too high. The methods' agreement is therefore also counted without it. A value “on a cluster” is a hybrid's on the slab, corrected to the named method on a cluster that is cut from it, and so isn't independent of that hybrid's."], "members": [{"member": "at two bonded surface atoms (bare Ge and bare Ge)", "r²SCAN+rVV10": 0.08, "CCSD(T) on a cluster": 0.0, "HSE06-D3(BJ)": 0.07, "rev-vdW-DF2": 0.13, "RPBE": 0.15, "ωB97M-V on a cluster": 0.01}, {"member": "at two bonded surface atoms (bare Si and bare Ge)", "r²SCAN+rVV10": 0.07, "CCSD(T) on a cluster": 0.01, "HSE06-D3(BJ)": 0.06, "rev-vdW-DF2": 0.09, "RPBE": 0.1, "ωB97M-V on a cluster": 0.01}, {"member": "at two bonded surface atoms (bare Si and bare Si)", "note": "Its own record lists a doubt. Its path starts with one bond already parted, for which no saddle was located.", "r²SCAN+rVV10": 0.03, "CCSD(T) on a cluster": -0.01, "HSE06-D3(BJ)": 0.02, "rev-vdW-DF2": 0.03, "RPBE": 0.03, "ωB97M-V on a cluster": -0.01}], "agreement": {"margin": 0.03, "all methods but CCSD(T) on a cluster and RPBE and ωB97M-V on a cluster": {"on_each_member's_sign": {"agree": 2, "disagree": 0, "too_close_to_tell": 1}, "on_each_pair's_order": {"agree": 2, "disagree": 0, "too_close_to_tell": 1}}, "all methods": {"on_each_member's_sign": {"agree": 0, "disagree": 0, "too_close_to_tell": 3}, "on_each_pair's_order": {"agree": 0, "disagree": 0, "too_close_to_tell": 3}}, "HSE06-D3(BJ) against r²SCAN+rVV10": {"on_each_member's_sign": {"agree": 2, "disagree": 0, "too_close_to_tell": 1}, "on_each_pair's_order": {"agree": 2, "disagree": 0, "too_close_to_tell": 1}, "mean_difference": -0.01, "mean_absolute_difference_as_percent_of_the_mean_size": 16.7, "mean_absolute_difference_in_changes_between_members_as_percent_of_their_mean_size": 0.0}, "rev-vdW-DF2 against r²SCAN+rVV10": {"on_each_member's_sign": {"agree": 2, "disagree": 0, "too_close_to_tell": 1}, "on_each_pair's_order": {"agree": 2, "disagree": 0, "too_close_to_tell": 1}, "mean_difference": 0.0233, "mean_absolute_difference_as_percent_of_the_mean_size": 38.9, "mean_absolute_difference_in_changes_between_members_as_percent_of_their_mean_size": 100.0}, "CCSD(T) on a cluster against r²SCAN+rVV10": {"on_each_member's_sign": {"agree": 0, "disagree": 0, "too_close_to_tell": 3}, "on_each_pair's_order": {"agree": 0, "disagree": 0, "too_close_to_tell": 3}, "mean_difference": -0.06, "mean_absolute_difference_as_percent_of_the_mean_size": 100.0, "mean_absolute_difference_in_changes_between_members_as_percent_of_their_mean_size": 80.0}, "RPBE against r²SCAN+rVV10": {"on_each_member's_sign": {"agree": 2, "disagree": 0, "too_close_to_tell": 1}, "on_each_pair's_order": {"agree": 2, "disagree": 0, "too_close_to_tell": 1}, "mean_difference": 0.0333, "mean_absolute_difference_as_percent_of_the_mean_size": 55.6, "mean_absolute_difference_in_changes_between_members_as_percent_of_their_mean_size": 140.0}, "ωB97M-V on a cluster against r²SCAN+rVV10": {"on_each_member's_sign": {"agree": 0, "disagree": 0, "too_close_to_tell": 3}, "on_each_pair's_order": {"agree": 0, "disagree": 0, "too_close_to_tell": 3}, "mean_difference": -0.0567, "mean_absolute_difference_as_percent_of_the_mean_size": 94.4, "mean_absolute_difference_in_changes_between_members_as_percent_of_their_mean_size": 60.0}}}, {"quantity": "the saddle's energy from the gas, in eV", "methods_and_checks": ["Plane-wave PAW DFT on slabs in the DFT code, with no zero-point terms. A learned potential proposed the structures, r²SCAN+rVV10 converged them, and any other method is a single point on those. This sort of step missed our check against measurements. Against 3 measured activation energies of hydrides' and HCl's sticking on Si(001) and Ge(001), with zero-point terms added and the lowest of our mechanisms for each, r²SCAN+rVV10 was off by 0.33 eV on average (98% of their mean size), and too low in each. On the same structures the error was 0.26 eV (77%) in HSE06-D3(BJ), 0.21 eV (62%) in rev-vdW-DF2, 0.19 eV (57%) in RPBE. An apparent activation energy of sticking is only a rough measure of the saddle's energy from the gas. RPBE has no dispersion term, so can put a state that dispersion binds, as it does a large adsorbed molecule, far too high. The methods' agreement is therefore also counted without it. A value “on a cluster” is a hybrid's on the slab, corrected to the named method on a cluster that is cut from it, and so isn't independent of that hybrid's."], "members": [{"member": "at two bonded surface atoms (bare Ge and bare Ge)", "r²SCAN+rVV10": -1.23, "CCSD(T) on a cluster": -1.15, "HSE06-D3(BJ)": -1.22, "rev-vdW-DF2": -0.92, "RPBE": -0.54, "ωB97M-V on a cluster": -1.11}, {"member": "at two bonded surface atoms (bare Si and bare Ge)", "r²SCAN+rVV10": -1.57, "CCSD(T) on a cluster": -1.44, "HSE06-D3(BJ)": -1.55, "rev-vdW-DF2": -1.29, "RPBE": -0.93, "ωB97M-V on a cluster": -1.44}, {"member": "at two bonded surface atoms (bare Si and bare Si)", "note": "Its own record lists a doubt. Its path starts with one bond already parted, for which no saddle was located.", "r²SCAN+rVV10": -1.92, "CCSD(T) on a cluster": -1.71, "HSE06-D3(BJ)": -1.89, "rev-vdW-DF2": -1.68, "RPBE": -1.34, "ωB97M-V on a cluster": -1.75}], "agreement": {"margin": 0.03, "all methods but CCSD(T) on a cluster and RPBE and ωB97M-V on a cluster": {"on_each_member's_sign": {"agree": 3, "disagree": 0}, "on_each_pair's_order": {"agree": 3, "disagree": 0}}, "all methods": {"on_each_member's_sign": {"agree": 3, "disagree": 0}, "on_each_pair's_order": {"agree": 3, "disagree": 0}}, "HSE06-D3(BJ) against r²SCAN+rVV10": {"on_each_member's_sign": {"agree": 3, "disagree": 0}, "on_each_pair's_order": {"agree": 3, "disagree": 0}, "mean_difference": 0.02, "mean_absolute_difference_as_percent_of_the_mean_size": 1.3, "mean_absolute_difference_in_changes_between_members_as_percent_of_their_mean_size": 2.9}, "rev-vdW-DF2 against r²SCAN+rVV10": {"on_each_member's_sign": {"agree": 3, "disagree": 0}, "on_each_pair's_order": {"agree": 3, "disagree": 0}, "mean_difference": 0.277, "mean_absolute_difference_as_percent_of_the_mean_size": 17.6, "mean_absolute_difference_in_changes_between_members_as_percent_of_their_mean_size": 10.1}, "CCSD(T) on a cluster against r²SCAN+rVV10": {"on_each_member's_sign": {"agree": 3, "disagree": 0}, "on_each_pair's_order": {"agree": 3, "disagree": 0}, "mean_difference": 0.14, "mean_absolute_difference_as_percent_of_the_mean_size": 8.9, "mean_absolute_difference_in_changes_between_members_as_percent_of_their_mean_size": 18.8}, "RPBE against r²SCAN+rVV10": {"on_each_member's_sign": {"agree": 3, "disagree": 0}, "on_each_pair's_order": {"agree": 3, "disagree": 0}, "mean_difference": 0.637, "mean_absolute_difference_as_percent_of_the_mean_size": 40.5, "mean_absolute_difference_in_changes_between_members_as_percent_of_their_mean_size": 15.9}, "ωB97M-V on a cluster against r²SCAN+rVV10": {"on_each_member's_sign": {"agree": 3, "disagree": 0}, "on_each_pair's_order": {"agree": 3, "disagree": 0}, "mean_difference": 0.14, "mean_absolute_difference_as_percent_of_the_mean_size": 8.9, "mean_absolute_difference_in_changes_between_members_as_percent_of_their_mean_size": 7.2}}}, {"quantity": "the adsorption energy, in eV", "methods_and_checks": ["Plane-wave PAW DFT on slabs in the DFT code, with no zero-point terms. A learned potential proposed the structures, r²SCAN+rVV10 converged them, and any other method is a single point on those. This sort of step missed our check against measurements. Against 3 measured activation energies of hydrides' and HCl's sticking on Si(001) and Ge(001), with zero-point terms added and the lowest of our mechanisms for each, r²SCAN+rVV10 was off by 0.33 eV on average (98% of their mean size), and too low in each. On the same structures the error was 0.26 eV (77%) in HSE06-D3(BJ), 0.21 eV (62%) in rev-vdW-DF2, 0.19 eV (57%) in RPBE. An apparent activation energy of sticking is only a rough measure of the saddle's energy from the gas. RPBE has no dispersion term, so can put a state that dispersion binds, as it does a large adsorbed molecule, far too high. The methods' agreement is therefore also counted without it. A value “on a cluster” is a hybrid's on the slab, corrected to the named method on a cluster that is cut from it, and so isn't independent of that hybrid's."], "members": [{"member": "at two bonded surface atoms (bare Ge and bare Ge)", "r²SCAN+rVV10": -1.31, "CCSD(T) on a cluster": -1.15, "HSE06-D3(BJ)": -1.29, "rev-vdW-DF2": -1.06, "RPBE": -0.69, "ωB97M-V on a cluster": -1.13}, {"member": "at two bonded surface atoms (bare Si and bare Ge)", "r²SCAN+rVV10": -1.64, "CCSD(T) on a cluster": -1.45, "HSE06-D3(BJ)": -1.62, "rev-vdW-DF2": -1.38, "RPBE": -1.03, "ωB97M-V on a cluster": -1.45}], "agreement": {"margin": 0.03, "all methods but CCSD(T) on a cluster and RPBE and ωB97M-V on a cluster": {"on_each_member's_sign": {"agree": 2, "disagree": 0}, "on_each_pair's_order": {"agree": 1, "disagree": 0}}, "all methods": {"on_each_member's_sign": {"agree": 2, "disagree": 0}, "on_each_pair's_order": {"agree": 1, "disagree": 0}}, "HSE06-D3(BJ) against r²SCAN+rVV10": {"on_each_member's_sign": {"agree": 2, "disagree": 0}, "on_each_pair's_order": {"agree": 1, "disagree": 0}, "mean_difference": 0.02, "mean_absolute_difference_as_percent_of_the_mean_size": 1.4, "mean_absolute_difference_in_changes_between_members_as_percent_of_their_mean_size": 0.0}, "rev-vdW-DF2 against r²SCAN+rVV10": {"on_each_member's_sign": {"agree": 2, "disagree": 0}, "on_each_pair's_order": {"agree": 1, "disagree": 0}, "mean_difference": 0.255, "mean_absolute_difference_as_percent_of_the_mean_size": 17.3, "mean_absolute_difference_in_changes_between_members_as_percent_of_their_mean_size": 3.0}, "CCSD(T) on a cluster against r²SCAN+rVV10": {"on_each_member's_sign": {"agree": 2, "disagree": 0}, "on_each_pair's_order": {"agree": 1, "disagree": 0}, "mean_difference": 0.175, "mean_absolute_difference_as_percent_of_the_mean_size": 11.9, "mean_absolute_difference_in_changes_between_members_as_percent_of_their_mean_size": 9.1}, "RPBE against r²SCAN+rVV10": {"on_each_member's_sign": {"agree": 2, "disagree": 0}, "on_each_pair's_order": {"agree": 1, "disagree": 0}, "mean_difference": 0.615, "mean_absolute_difference_as_percent_of_the_mean_size": 41.7, "mean_absolute_difference_in_changes_between_members_as_percent_of_their_mean_size": 3.0}, "ωB97M-V on a cluster against r²SCAN+rVV10": {"on_each_member's_sign": {"agree": 2, "disagree": 0}, "on_each_pair's_order": {"agree": 1, "disagree": 0}, "mean_difference": 0.185, "mean_absolute_difference_as_percent_of_the_mean_size": 12.5, "mean_absolute_difference_in_changes_between_members_as_percent_of_their_mean_size": 3.0}}}, {"quantity": "the reaction energy, in eV", "methods_and_checks": ["Plane-wave PAW DFT on slabs in the DFT code, with no zero-point terms. A learned potential proposed the structures, r²SCAN+rVV10 converged them, and any other method is a single point on those. This sort of step missed our check against measurements. Against 3 measured activation energies of hydrides' and HCl's sticking on Si(001) and Ge(001), with zero-point terms added and the lowest of our mechanisms for each, r²SCAN+rVV10 was off by 0.33 eV on average (98% of their mean size), and too low in each. On the same structures the error was 0.26 eV (77%) in HSE06-D3(BJ), 0.21 eV (62%) in rev-vdW-DF2, 0.19 eV (57%) in RPBE. An apparent activation energy of sticking is only a rough measure of the saddle's energy from the gas. RPBE has no dispersion term, so can put a state that dispersion binds, as it does a large adsorbed molecule, far too high. The methods' agreement is therefore also counted without it. A value “on a cluster” is a hybrid's on the slab, corrected to the named method on a cluster that is cut from it, and so isn't independent of that hybrid's."], "members": [{"member": "at two bonded surface atoms (bare Ge and bare Ge)", "r²SCAN+rVV10": -1.55, "CCSD(T) on a cluster": -1.52, "HSE06-D3(BJ)": -1.54, "rev-vdW-DF2": -1.24, "RPBE": -0.87, "ωB97M-V on a cluster": -1.49}, {"member": "at two bonded surface atoms (bare Si and bare Ge)", "r²SCAN+rVV10": -1.89, "CCSD(T) on a cluster": -1.87, "HSE06-D3(BJ)": -1.88, "rev-vdW-DF2": -1.61, "RPBE": -1.23, "ωB97M-V on a cluster": -1.86}, {"member": "at two bonded surface atoms (bare Si and bare Si)", "note": "Its own record lists a doubt.", "r²SCAN+rVV10": -2.23, "CCSD(T) on a cluster": -2.1, "HSE06-D3(BJ)": -2.18, "rev-vdW-DF2": -2.01, "RPBE": -1.67, "ωB97M-V on a cluster": -2.12}], "agreement": {"margin": 0.03, "all methods but CCSD(T) on a cluster and RPBE and ωB97M-V on a cluster": {"on_each_member's_sign": {"agree": 3, "disagree": 0}, "on_each_pair's_order": {"agree": 3, "disagree": 0}}, "all methods": {"on_each_member's_sign": {"agree": 3, "disagree": 0}, "on_each_pair's_order": {"agree": 3, "disagree": 0}}, "HSE06-D3(BJ) against r²SCAN+rVV10": {"on_each_member's_sign": {"agree": 3, "disagree": 0}, "on_each_pair's_order": {"agree": 3, "disagree": 0}, "mean_difference": 0.0233, "mean_absolute_difference_as_percent_of_the_mean_size": 1.2, "mean_absolute_difference_in_changes_between_members_as_percent_of_their_mean_size": 5.9}, "rev-vdW-DF2 against r²SCAN+rVV10": {"on_each_member's_sign": {"agree": 3, "disagree": 0}, "on_each_pair's_order": {"agree": 3, "disagree": 0}, "mean_difference": 0.27, "mean_absolute_difference_as_percent_of_the_mean_size": 14.3, "mean_absolute_difference_in_changes_between_members_as_percent_of_their_mean_size": 13.2}, "CCSD(T) on a cluster against r²SCAN+rVV10": {"on_each_member's_sign": {"agree": 3, "disagree": 0}, "on_each_pair's_order": {"agree": 3, "disagree": 0}, "mean_difference": 0.06, "mean_absolute_difference_as_percent_of_the_mean_size": 3.2, "mean_absolute_difference_in_changes_between_members_as_percent_of_their_mean_size": 16.2}, "RPBE against r²SCAN+rVV10": {"on_each_member's_sign": {"agree": 3, "disagree": 0}, "on_each_pair's_order": {"agree": 3, "disagree": 0}, "mean_difference": 0.633, "mean_absolute_difference_as_percent_of_the_mean_size": 33.5, "mean_absolute_difference_in_changes_between_members_as_percent_of_their_mean_size": 17.6}, "ωB97M-V on a cluster against r²SCAN+rVV10": {"on_each_member's_sign": {"agree": 3, "disagree": 0}, "on_each_pair's_order": {"agree": 3, "disagree": 0}, "mean_difference": 0.0667, "mean_absolute_difference_as_percent_of_the_mean_size": 3.5, "mean_absolute_difference_in_changes_between_members_as_percent_of_their_mean_size": 11.8}}}]}